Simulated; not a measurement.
{"formula": "BaPd2S4", "space_group": "P2_1/m", "property": "point defect", "of": {"defect": "interstitial H"}, "method": {"name": "HSE06 supercell at one k-point, with the atoms held where r²SCAN left them after a search in PBEsol, and corrected for its size", "program": "VASP 6.6.1, with our DFT code for the band gap and the permittivities, and pydefect 0.10.1 for the correction", "known_error": "This sort of defect wasn't checked systematically, but donors' levels deeper than 0.1 eV were 0.3 eV from measured ones on average, and anion vacancies' 0.5 eV."}, "notes": ["Charges from +1 to −1 were calculated, in a supercell of 56 atoms whose images lie 10.5 Å apart. There, at one mean-value k-point, away from Γ, VASP relaxed 13 defect structures with PBEsol, and then, with r²SCAN, the best at each charge that the defect held. A relaxation stops, often at its first step in the second functional, once it is predicted to gain under 4 meV more in the first or 8 meV in the second, and that gain is counted. One that runs out of steps may have up to 50 meV left. The size correction (after Kumagai and Oba) uses a static permittivity of 12.5 to 15.5 by axis.", "Only its likeliest places were calculated, so a lower one may have been missed. Only the nearest neighbours are listed, so longer bonds may be left out."], "caution": "Some of these results are doubtful; see the notes after them.", "structure": {"cell": {"a": 6.753, "b": 6.82, "c": 7.269, "beta": 110.05}, "sites": [["Ba", "2e", 0.285, 0.25, 0.4945], ["Pd", "2a", 0, 0, 0], ["Pd", "2e", 0.517, 0.25, 0.0109], ["S", "2e", 0.0263, 0.25, 0.7876], ["S", "2e", 0.7964, 0.25, 0.5094], ["S", "4f", 0.3675, 0.0046, 0.1443]], "relaxed_in": "r²SCAN", "starting_structure": "a calculated one from the Materials Project"}, "values": {"host_band_gap_eV": 1.78, "stable_charges": [1, -1], "transition_levels": [{"charges": "+1/-1", "above_valence_band_eV": 1.33, "below_conduction_band_eV": 0.45}]}, "ground_state": {"method": "r²SCAN", "program": "our DFT code", "energy_above_hull_meV_per_atom": 0, "magnetic_order": "none"}, "notes_on_the_results": {"notes": ["VASP then ran HSE06 on four of the defect's structures and on the perfect cell, with the atoms held. Those are the states that were stable in r²SCAN or might become so, and the hybrid hasn't tested any other charge. The valence-band top is the perfect cell's highest level, moved by r²SCAN's step from its k-point to the true top, and the gap of 1.8 eV is HSE06's by our DFT code.", "As the Fermi level rises through the gap, the defect's charge goes from +1 to −1. (+1/−1) lies 1.33 eV above the valence-band top and 0.45 eV below the conduction-band bottom. It takes more than one electron at once (negative U), and there the charge 0 lies 0.19 eV higher.", "Counting from the valence-band top, the study from r²SCAN's energies, in the same gap, has (+1/−1) at 1.27 eV.", "At a charge of +1, it has 1 S at 1.36 Å. At a charge of −1, it has 1 S at 1.40 Å.", "Not every starting structure settled in the search for a distortion that traps an electron at a charge of +1, so a lower state at a charge of 0 may have been missed.", "The remaining notes are on the crystal's structure and ground state.", "At its size, the gap in r²SCAN is typically 20 to 40% too narrow, by our tests, and can be under half the real one."]}, "run_times": {"this_property": ["Our DFT code, r²SCAN single point (14 atoms, 36 k-points): 8 s on 4 vCPUs (AMD EPYC).", "Our DFT code, HSE06 single point with band energies (14 atoms, 48 k-points, bands at 3 k-points): 3.5 min on 16 vCPUs (AMD EPYC).", "Our DFT code, r²SCAN single point with band energies (14 atoms, 72 k-points, bands at 4 k-points): 13 s on 4 vCPUs (AMD EPYC).", "Our DFT code, r²SCAN DFPT Γ-point phonons, permittivity and Born charges with their ground state (14 atoms, 72 k-points, further k-points of its own for the field's response): 58 s on 16 vCPUs (AMD EPYC).", "pydefect, finite-size charge corrections, 22 runs: 2 to 3 s each on 4 vCPUs (AMD EPYC), summing to 46 s.", "Its runs, timed or not, include those on the perfect crystal, and the semilocal search for the defect's structures."]}}